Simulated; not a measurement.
{"material": "GaN with Gd on 33.3% of the cation sites, as a (0001) film at -2% biaxial strain", "series": ["GaN with 16 X on cation sites, in a cell of 48 formula units, as a film at -2% strain: the element X changes", "GaN with n Gd on cation sites, in a cell of 48 formula units, as a film at -2% strain: the number n changes", "GaN with 16 Gd on cation sites, in a cell of 48 formula units, as a film: the strain changes"], "method": "Plane-wave PAW DFT in our DFT code, with static nuclei, in a neutral periodic cell of 48 formula units, Ga32Gd16N48. Structures were searched with the learned potential PET-MAD, which also proposed the steps, and relaxed on r²SCAN+rVV10's forces at the k-point (¼, ¼, ¼). Values in r²SCAN, PBEsol and LDA are each relaxed again in that functional, on its own lattice, and HSE06's are single points on the r²SCAN+rVV10 structures. Energies, gaps and charges are taken on four k-points that include Γ, after a search for lower electronic states, which also tries spin in the main method, and in the others if the gap is narrow. A gap is between the last filled and the first empty level there, a defect's included. The smooth cutoff is centred at 570 eV, or 510 eV in HSE06. The film is a bulk cell with no surfaces, whose plane is held at this strain from the same composition's stress-free wurtzite phase (positive is tensile). Its height is free. The cations are in one fixed quasi-random arrangement. The 4f shell of Gd is held in the core. Coordinations are Hoppe's effective ones, with their weighted bond lengths. The dopants' and vacancies' sites aren't searched again in the reversed state, so it can differ in energy. Uniform reversal is a climbing elastic band on which the columns of atoms along c are held in step. The atoms are otherwise free. A barrier is its top over the starting state. That top wasn't tested for a second unstable direction, so a lower way may lie beside it. The polarisation is half the charge that a reversal moves along c, by Berry phases. Those phases, and the images' and the reversed state's energies, are at (¼, ¼, ¼). The steepest slope is the field along c at which the band's own path would run downhill throughout. Nothing is relaxed in a field, so it only estimates the intrinsic coercive field. Real films switch by nuclei and moving walls, at lower fields. The free path holds no atoms, and its barrier depends on the cell's size. It was searched with PET-MAD, on which its way between the saddles rests. The other methods have only the saddle that is highest in the main one.", "known_errors": ["The checks against measurements give mean differences, for r²SCAN+rVV10 unless another method is named. Our marks were set beforehand. A value's is in brackets, and changes between compositions or stresses have to be within 50% of their size, with 80% going the right way.", "The polarisation, against the remanent one of AlScN, AlBN, AlYN, AlGdN, GaScN and ZnMgO films: 7% off on 15 values (mark 10%); the changes are 37% off; 6 of 6 go the right way. This met our marks.", "The steepest slope of a uniform reversal's energy against its polarisation, in stress-free cells, against alloy films' coercive fields: 4.0 times as large on 9 values (mark 50%). This missed our marks. In clamped AlScN it's 6 times. Films switch by nuclei and moving walls.", "That slope's relative changes, against those of coercive fields: the changes are 39% off; 12 of 14 go the right way. This met our marks.", "Barriers have no measured values. Other dopants weren't checked, nor the effects of vacancies.", "VASP's r²SCAN+rVV10 differs by 1% on 6 barriers (of 228 meV per formula unit on average).", "In undoped crystals, on 24 barriers (of 409 meV per formula unit on average), the differences from the RPA are 3% for r²SCAN+rVV10, 4% for r²SCAN, 8% for PBEsol, 4% for LDA and 2% for HSE06.", "The free path is searched twice, the second time harder, and the lower sound one is kept. ", "Our DFT code warns that the Berry phases' mesh is coarse, but 2×2×4 k-points changed 7 polarisations by 0.2% at most.", "Another quasi-random arrangement of the dopants changed 12 uniform barriers by 4% on average, and 19 meV per formula unit at most."], "doubts": ["Some of these results are doubtful; see the notes after them."], "starting_state": {"r²SCAN+rVV10": {"a_A": 3.336, "c_A": 5.465, "c_over_a": 1.638, "mean_u": 0.378, "least_and_most_buckling_of_a_column_A": [0.39, 0.84], "volume_per_cation_site_A3": 26.34, "by_element": {"Ga": {"coordination": 4.0, "bond_A": 1.962, "bader_charge_e": 1.62}, "Gd": {"coordination": 4.0, "bond_A": 2.25, "bader_charge_e": 1.87}, "N": {"coordination": 3.5, "bond_A": 2.008, "bader_charge_e": -1.7}}, "mean_stress_in_the_plane_GPa": -4.6}, "gap_eV": {"r²SCAN+rVV10": 2.14, "HSE06": 2.94}}, "uniform_reversal": {"by the layered hexagonal structure": {"motion": "Each buckled layer flattens, and buckles the other way.", "barrier_meV_per_formula_unit": {"r²SCAN+rVV10": 412.3, "r²SCAN": 393.5, "PBEsol": 388.9, "LDA": 412.6, "HSE06": 399.4}, "polarisation_uC_per_cm2": {"r²SCAN+rVV10": 117.7, "r²SCAN": 117.0, "PBEsol": 117.4, "LDA": 119.9}, "steepest_slope_as_a_field_there_and_back_MV_per_cm": {"r²SCAN+rVV10": [38.0, 37.6], "r²SCAN": [37.0, 35.6], "PBEsol": [36.1, 35.7], "LDA": [38.9, 39.0]}, "reversed_state's_energy_meV_per_formula_unit": {"r²SCAN+rVV10": 3.3, "r²SCAN": 3.6, "PBEsol": 2.9, "LDA": 3.0}, "r²SCAN+rVV10": {"anions'_mean_travel_against_the_cations_A": 1.328, "effective_charge_of_an_anion_over_that_travel_e": -2.91, "images": {"charge_switched_uC_per_cm2": [0.0, 1.4, 8.9, 29.2, 54.8, 80.4, 104.9, 127.7, 147.4, 168.7, 191.4, 214.0, 230.6, 234.9, 235.3], "energy_meV_per_formula_unit": [0.0, 7.6, 52.4, 171.7, 303.0, 379.9, 403.0, 412.6, 400.7, 352.2, 256.6, 127.6, 31.9, 6.9, 3.3], "largest_force_left_eV_per_A": 0.05}}, "top": {"r²SCAN+rVV10": {"a_A": 3.336, "c_A": 5.747, "c_over_a": 1.723, "mean_u": 0.5127, "least_and_most_buckling_of_a_column_A": [-0.11, -0.03], "volume_per_cation_site_A3": 27.7, "by_element": {"Ga": {"coordination": 3.2, "bond_A": 1.88, "bader_charge_e": 1.58}, "Gd": {"coordination": 4.0, "bond_A": 2.246, "bader_charge_e": 1.9}, "N": {"coordination": 2.7, "bond_A": 1.92, "bader_charge_e": -1.69}}, "mean_stress_in_the_plane_GPa": -10.6}, "gap_eV": {"r²SCAN+rVV10": 1.38, "HSE06": 2.12}}}}, "lowest_free_path_found": {"search": "PET-MAD relaxed 10 paths, towards 1 reversed state. The one that was kept, by its r²SCAN+rVV10 top, began as the route by the layered hexagonal structure, taken by single columns. It has 17 high summits in PET-MAD, of which r²SCAN+rVV10 refined 3.", "barrier_meV_per_formula_unit": {"r²SCAN+rVV10": 50.1, "r²SCAN": 41.1, "PBEsol": 46.3, "LDA": 53.5, "HSE06": 34.5}, "r²SCAN+rVV10": {"barrier_eV_per_cell": 2.4, "barrier_over_the_lowest_uniform_one": 0.12, "columns_at_the_top": {"under a fifth of the way": 13, "on their way": 2, "over four fifths of the way": 9}}, "top": {"r²SCAN+rVV10": {"a_A": 3.336, "c_A": 5.646, "c_over_a": 1.692, "mean_u": 0.4801, "least_and_most_buckling_of_a_column_A": [-0.88, 0.92], "volume_per_cation_site_A3": 27.21, "by_element": {"Ga": {"coordination": 3.9, "bond_A": 1.949, "bader_charge_e": 1.61}, "Gd": {"coordination": 4.0, "bond_A": 2.262, "bader_charge_e": 1.89}, "N": {"coordination": 3.3, "bond_A": 1.995, "bader_charge_e": -1.71}}, "mean_stress_in_the_plane_GPa": -4.1}, "gap_eV": {"r²SCAN+rVV10": 2.18, "HSE06": 2.96}}}, "changes": {"from": "GaN with Gd on 33.3% of the cation sites, as a (0001) film at 0% biaxial strain", "the barrier to uniform reversal by the layered hexagonal structure, in meV per formula unit": {"r²SCAN+rVV10": 58.9, "r²SCAN": 49.6, "PBEsol": 58.5, "LDA": 63.2, "HSE06": 46.9, "methods_agree_on_the_sign": "yes"}, "the barrier on the lowest free path found, in meV per formula unit": {"r²SCAN+rVV10": 0.4, "r²SCAN": -2.9, "PBEsol": -1.5, "LDA": 0.4, "HSE06": -4.3, "methods_agree_on_the_sign": "too close to tell"}, "the polarisation that reverses by the layered hexagonal structure, in μC/cm²": {"r²SCAN+rVV10": 10.0, "r²SCAN": 9.7, "PBEsol": 9.9, "LDA": 10.4, "methods_agree_on_the_sign": "yes"}}, "r²SCAN+rVV10_structure_at_the_top_by_the_layered_hexagonal_structure": {"cell_A": [[10.008, 0.0, 0.0], [0.0, 11.557, 0.0], [0.0, 0.0, 11.494]], "fractional_positions": {"Ga": "0.9886 0.0314 0.9605; 0.1624 0.2539 0.9645; 0.0042 0.1513 0.2736; 0.9886 0.9976 0.4695; 0.1565 0.2570 0.4913; 0.9832 0.1718 0.6612; 0.1523 0.4163 0.7073; 0.0117 0.6906 0.1845; 0.1579 0.9185 0.2666; 0.9752 0.4976 0.4556; 0.9968 0.6679 0.7349; 0.1641 0.9230 0.6845; 0.3325 0.1647 0.2214; 0.4868 0.3946 0.2250; 0.5213 0.2492 0.4870; 0.3382 0.4950 0.9760; 0.5063 0.7338 0.9830; 0.5125 0.9236 0.2509; 0.5101 0.7486 0.4408; 0.5048 0.9069 0.6605; 0.8243 0.2450 0.9909; 0.6713 0.1532 0.2234; 0.6774 0.9995 0.4908; 0.8236 0.2471 0.4310; 0.6860 0.1687 0.7102; 0.8429 0.4208 0.7124; 0.6626 0.5054 0.9680; 0.8397 0.9323 0.2069; 0.6731 0.5008 0.4634; 0.8294 0.7448 0.4585; 0.6935 0.6742 0.7105; 0.8445 0.9162 0.6854", "Gd": "0.1473 0.3970 0.2362; 0.9996 0.4915 0.9643; 0.1838 0.7787 0.9339; 0.1556 0.7415 0.4866; 0.3248 0.9982 0.0187; 0.5018 0.2607 0.9899; 0.3406 0.0299 0.4420; 0.3262 0.1582 0.7318; 0.5211 0.4053 0.7237; 0.3389 0.6526 0.2191; 0.3387 0.4769 0.4795; 0.3523 0.6691 0.7306; 0.6343 0.0147 0.8969; 0.8160 0.4140 0.2094; 0.8377 0.7796 0.9545; 0.6815 0.6736 0.2164", "N": "0.9914 0.9941 0.2720; 0.1770 0.2088 0.2899; 0.9860 0.1664 0.4767; 0.1274 0.4119 0.4437; 0.0050 0.0076 0.6728; 0.1365 0.2599 0.6821; 0.9961 0.1921 0.9729; 0.1939 0.4042 0.0135; 0.9883 0.5332 0.1880; 0.1652 0.7634 0.2300; 0.9635 0.6469 0.5077; 0.1585 0.9302 0.4525; 0.0010 0.4998 0.7483; 0.1535 0.7585 0.6963; 0.0161 0.6740 0.9309; 0.1215 0.9382 0.0146; 0.3409 0.0005 0.2408; 0.4970 0.2345 0.2030; 0.3446 0.2096 0.5242; 0.5443 0.4036 0.5232; 0.3392 0.9649 0.7266; 0.5340 0.2160 0.7808; 0.3120 0.1686 0.9414; 0.4997 0.4406 0.9308; 0.3372 0.4652 0.2752; 0.5012 0.7685 0.2603; 0.3534 0.6652 0.4635; 0.5161 0.9126 0.4763; 0.3165 0.4851 0.6916; 0.5383 0.7491 0.6790; 0.3426 0.6528 0.9942; 0.4821 0.8839 0.9510; 0.6719 0.9933 0.2242; 0.8415 0.2267 0.2511; 0.6598 0.1557 0.4277; 0.8221 0.4116 0.4340; 0.6743 0.0063 0.6749; 0.8288 0.2620 0.6851; 0.6801 0.1556 0.0199; 0.8030 0.4044 0.0010; 0.6211 0.4920 0.2032; 0.8599 0.7790 0.1805; 0.6735 0.6602 0.4356; 0.8344 0.9029 0.5010; 0.7007 0.5179 0.7419; 0.8421 0.7622 0.7462; 0.6666 0.6612 0.0022; 0.8378 0.9638 0.9071"}}, "notes_on_the_results": {"doubts": ["On the free path HSE06 has only a point at the r²SCAN+rVV10 top, and is much lower there. Its own top may lie elsewhere on that path and be higher."]}, "run_times": ["one route's r²SCAN+rVV10 relaxations and elastic bands in our DFT code, with starts and steps from PET-MAD (96 atoms): 2,205 s on 8 vCPUs (AMD EPYC 9755).", "a search for paths with PET-MAD, and its r²SCAN+rVV10 saddles in our DFT code, 2 runs (96 atoms): 2,338 to 5,478 s each on 16 vCPUs (Intel Xeon 6975P-C).", "r²SCAN+rVV10 single points in our DFT code, with a search for lower electronic states and Bader charges (96 atoms): 1,014 s on 8 vCPUs (AMD EPYC 9755).", "the phases, bands and saddle relaxed again in r²SCAN, in our DFT code, with steps from PET-MAD (96 atoms): 1,433 s on 8 vCPUs (AMD EPYC 9755).", "r²SCAN single points in our DFT code, with a search for lower electronic states (96 atoms): 381 s on 8 vCPUs (Intel Xeon 6975P-C).", "the phases, bands and saddle relaxed again in PBEsol, in our DFT code, with steps from PET-MAD (96 atoms): 641 s on 8 vCPUs (AMD EPYC 9755).", "PBEsol single points in our DFT code, with a search for lower electronic states (96 atoms): 206 s on 8 vCPUs (AMD EPYC 9755).", "the phases, bands and saddle relaxed again in LDA, in our DFT code, with steps from PET-MAD (96 atoms): 761 s on 8 vCPUs (AMD EPYC 9755).", "LDA single points in our DFT code, with a search for lower electronic states (96 atoms): 205 s on 8 vCPUs (AMD EPYC 9755).", "HSE06 single points in our DFT code, with a search for lower electronic states (96 atoms): 75 s on one H100.", "r²SCAN+rVV10 single points in our DFT code, with a search for lower electronic states and Berry phases (96 atoms): 692 s on 8 vCPUs (AMD EPYC 9755).", "r²SCAN single points in our DFT code, with a search for lower electronic states and Berry phases (96 atoms): 688 s on 8 vCPUs (AMD EPYC 9755).", "PBEsol single points in our DFT code, with a search for lower electronic states and Berry phases (96 atoms): 467 s on 8 vCPUs (AMD EPYC 9755).", "LDA single points in our DFT code, with a search for lower electronic states and Berry phases (96 atoms): 523 s on 8 vCPUs (Intel Xeon 6975P-C)."]}